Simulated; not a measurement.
{"formula": "CrZrSe3", "space_group": "R-3", "property": "Bader charges", "method": {"name": "r²SCAN, with Bader's analysis of the density", "program": "our DFT code", "known_error": "In our tests on over 100 crystals, our DFT code's and VASP's mean charges of an element differed by 0.01 e in the median, and by about 0.3 e at most, in perchlorates, where our DFT code's match a calculation with all the electrons."}, "notes": ["A Bader charge is not an oxidation state: in a salt it's usually smaller, and in an alloy it also counts how the atoms share the space.", "Our own script averages the atoms' charges, and gives any maximum of the density on a bond between two like atoms of a non-metal or metalloid to those atoms.", "Electrons between the atoms, as in an electride, count as an atom's unless the density has a maximum there.", "The remaining notes are on the crystal's structure and ground state.", "Without a U, r²SCAN can turn an insulating sulfide or selenide with moments into a metal, as r²SCAN did GaV₄S₈ in our tests, though most such metals had no gap in HSE06 either.", "r²SCAN can give a metal moments that are too large, or that the real one lacks, and can choose the wrong order.", "r²SCAN puts the magnetic metals Cr, Fe and Co too low in energy beside many of their compounds, so this crystal's energy above the hull may be too high."], "caution": "The crystal's structure or ground state is in some doubt; see the notes after the results.", "structure": {"cell": {"a": 6.553, "c": 18.258}, "sites": [["Cr", "6c", 0, 0, 0.1599], ["Zr", "6c", 0, 0, 0.341], ["Se", "18f", 0.0109, 0.3504, 0.4201]], "relaxed_in": "r²SCAN", "starting_structure": "a calculated one from the Alexandria database"}, "values": {"mean_charges_e": {"Cr": 1.2, "Zr": 1.93, "Se": -1.04}, "mean_basin_volumes_Å3": {"Cr": 11.5, "Zr": 14.0, "Se": 29.2}}, "ground_state": {"method": "r²SCAN", "program": "our DFT code", "energy_above_hull_meV_per_atom": 57, "magnetic_order": "ferromagnetic"}, "notes_on_the_results": {"notes": ["The remaining notes are on the crystal's structure and ground state.", "The Cr ions lie on a symmetry axis and, by a rough count from the net moment, may have their d level partly filled, and no run started from a Jahn–Teller distortion that alternates from ion to ion. So r²SCAN could have missed a gap that needs such a distortion, or an order of the orbitals or charges."]}, "run_times": {"this_property": ["Our DFT code, r²SCAN single point with Bader charges (10 atoms, 432 k-points, spin-polarised): 32 s on 16 vCPUs (AMD EPYC)."]}}